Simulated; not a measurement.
{"formula": "SmMnSbO", "space_group": "P4/nmm", "property": "electric field gradients and quadrupole couplings", "method": {"name": "r²SCAN", "program": "our DFT code", "known_error": "In our tests on 74 crystals, none a known magnet or with a U, 83 quadrupole couplings lay typically 10% from the measured ones, but small ones can be far off, and in four salts with nearly degenerate d orbitals Fe's Mössbauer splittings were mostly 1.6 to 3 times too large."}, "notes": ["The gradients are for atoms at rest. Vzz is the tensor's principal value of largest size. A coupling is the size of eQVzz/h, for the isotope's tabulated quadrupole moment Q (Stone, IAEA, INDC(NDS)-0833, 2021).", "Spin–orbit coupling is left out, which can move the gradients at and beside Sb. In our tests it moved some heavy elements' by next to nothing, and Bi's in Bi₂Se₃ by over half.", "The gradients are those of the magnetic state, whose order, uneven filling of the orbitals or slight distortion can give a site a gradient or an asymmetry that the structure's symmetry forbids. Where it makes a site's atoms differ, the largest is given. An NQR line leaves out the hyperfine field of that order, which would split it.", "Any hyperfine field from the 4f moments of Sm is left out.", "The remaining notes are on the crystal's structure and ground state.", "Sm is calculated as trivalent, with its 4f electrons held in the core, so their moment and levels are left out. Its PAW file is pslibrary's, regenerated with an added f projector that was set by agreement with VASP.", "Sm's empty 4f level may really lie below the conduction band, and narrow the gap.", "The ground state's values with spin–orbit coupling are our DFT code's without it, plus the changes that VASP finds in r²SCAN, since our DFT code can't add it with our PAW files that hold 4f electrons in the core.", "r²SCAN can choose the wrong magnetic order, or give one to a crystal that really has none."], "caution": "The crystal's structure or ground state is in some doubt; see the notes after the results.", "structure": {"origin_choice": 2, "cell": {"a": 4.135, "c": 9.51}, "sites": [["Sm", "2c", 0.25, 0.25, 0.3866], ["Mn", "2a", 0.75, 0.25, 0], ["Sb", "2c", 0.25, 0.25, 0.8154], ["O", "2b", 0.75, 0.25, 0.5]], "relaxed_in": "r²SCAN", "starting_structure": "a calculated one from the Materials Project"}, "values": {"sites": {"Sm": {"Vzz_1e21_V_per_m2": null}, "Mn": {"Vzz_1e21_V_per_m2": 1.37, "asymmetry": 0.0, "isotope": "55Mn", "quadrupole_coupling_size_MHz": 10.9, "highest_NQR_line_MHz": 3.27}, "Sb": {"Vzz_1e21_V_per_m2": -3.49, "asymmetry": 0.0, "Vzz_axis": "along c", "isotope": "121Sb", "quadrupole_coupling_size_MHz": 45.8, "highest_NQR_line_MHz": 13.7}, "O": {"Vzz_1e21_V_per_m2": -0.038, "asymmetry": 0.0, "isotope": "17O", "quadrupole_coupling_size_MHz": 0.024, "highest_NQR_line_MHz": 0.007}}}, "ground_state": {"method": "r²SCAN", "program": "our DFT code", "energy_above_hull_meV_per_atom": 0, "magnetic_order_without_4f_moments": "antiferromagnetic"}, "notes_on_the_results": {"notes": ["In 10²¹ V/m², Vzz comes out as +15.5 (asymmetry 0.00) at Sm. That isn't given as a value, since the 4f electrons are frozen as a round shell, which leaves out their own gradient.", "By Löwdin's projections, Sb's p orbital along the axis of Vzz holds 1.44 electrons, and the two across it 1.41 each on average. These counts move charge from anions to cations, so they compare only between sites with like neighbours, and to about 0.03 electron. In our tests an imbalance of under 0.2 electron followed the gradient poorly.", "The remaining notes are on the crystal's structure and ground state.", "Without a U, the gap in r²SCAN of a compound with moments on an open d shell can be several times too narrow."]}, "run_times": {"this_property": ["Our DFT code, r²SCAN single point with electric field gradients (8 atoms, 256 k-points, spin-polarised): 38 s on 4 vCPUs (AMD EPYC).", "Our DFT code, r²SCAN single point (8 atoms, 256 k-points, spin-polarised): 52 s on 4 vCPUs (AMD EPYC).", "Together these used 6.0 vCPU-minutes."]}}